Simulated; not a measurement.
{"formula": "SrWO4", "space_group": "P4/nbm", "property": "point defect", "of": {"defect": "interstitial Sr"}, "method": {"name": "DD-RSH-CAM supercell at one k-point, with the atoms held where r²SCAN left them after a search in PBEsol, and corrected for its size", "program": "VASP 6.6.1, with our DFT code for the band gap and the permittivities, and pydefect 0.10.1 for the correction"}, "notes": ["Charges from +2 to 0 were calculated, in a supercell of 48 atoms whose images lie 9.7 Å apart. There, at one mean-value k-point, away from Γ, VASP relaxed eight defect structures with PBEsol, and then, with r²SCAN, the best at each charge that the defect held. A relaxation stops, often at its first step in the second functional, once it is predicted to gain under 4 meV more in the first or 8 meV in the second, and that gain is counted. One that runs out of steps may have up to 50 meV left. The size correction (after Kumagai and Oba) uses a static permittivity of 8.8 to 9.4 by axis.", "Only its likeliest places were calculated, so a lower one may have been missed. Only the nearest neighbours are listed, so longer bonds may be left out.", "The remaining notes are on the crystal's structure and ground state.", "In a wide-gap oxide of Ti, V, Nb, Ta, Mo or W, the gap in r²SCAN is typically 0 to 15% below the measured edge of absorption, by our tests."], "caution": "Some of these results are doubtful; see the notes after them.", "structure": {"origin_choice": 2, "cell": {"a": 5.864, "c": 5.079}, "sites": [["Sr", "2a", 0.25, 0.25, 0], ["W", "2d", 0.75, 0.25, 0.5], ["O", "8m", 0.0825, 0.9175, 0.2777]], "relaxed_in": "r²SCAN", "starting_structure": "a guess, made by putting other elements into another crystal's structure, and relaxing or resizing it with learned potentials"}, "values": {"host_band_gap_eV": 7.12, "stable_charges": [2, 1, 0], "further_charges_may_be_stable": true, "transition_levels": [{"charges": "+2/+1", "above_valence_band_eV": 5.12, "below_conduction_band_eV": 2.01}, {"charges": "+1/0", "above_valence_band_eV": null, "below_conduction_band_eV": null}]}, "ground_state": {"method": "r²SCAN", "program": "our DFT code", "energy_above_hull_meV_per_atom": 46, "magnetic_order": "none"}, "notes_on_the_results": {"notes": ["VASP then ran DD-RSH-CAM on three of the defect's structures and on the perfect cell, with the atoms held. Those are the states that were stable in r²SCAN or might become so, and the hybrid hasn't tested any other charge. The valence-band top is the perfect cell's highest level, moved by r²SCAN's step from its k-point to the true top, and the gap of 7.1 eV is DD-RSH-CAM's by our DFT code. These values leave out spin–orbit coupling, which narrows the ground state's gap by 0.03 eV. DD-RSH-CAM's share of exact exchange falls from 100% at short range to 29% at long range, which is the inverse of the crystal's electronic permittivity, and is half way between at 0.3 Å. Where a band edge is made of d levels whose shell isn't full, DD-RSH-CAM's gap can be far too wide: by 1 to 3 eV in the monoxides from MnO to NiO (Liu et al., 2020, J. Phys.: Condens. Matter 32, 015502). In our tests it is 0.7 eV too wide in TiO₂, whose shell is empty, and in LiCoO₂, whose cobalt has no moment, it is 6.5 eV where HSE06 gives 4.2.", "As the Fermi level rises through the gap, the defect's charge goes from +2 to +1, then 0. (+2/+1) lies 5.12 eV above the valence-band top and 2.01 eV below the conduction-band bottom. (+1/0) isn't settled: at a charge of 0, a further electron may well be held like the one before it, but this method can't show by how much. It isn't known whether the defect can turn negative.", "Counting from the valence-band top, the study from r²SCAN's energies, in HSE06's gap of 5.3 eV, has (+2/+1) at 3.63 eV; (+1/0) not settled. That puts (+2/+1) 1.71 eV below HSE06's conduction-band bottom. That study's energy at a charge of +1 isn't plain r²SCAN's, whose self-interaction tends to spread a carrier. The trapped electron's energy is taken from its orbital, as calculated in the same structure without that carrier.", "At a charge of +2, it has 8 O at 2.46 to 2.74 Å, and one Sr atom has moved 1.9 Å away from it. At a charge of +1, with one unpaired electron and 85% of the atoms' spin on one W, it has 8 O at 2.39 to 2.81 Å, and one Sr atom has moved 1.8 Å away from it.", "At a charge of +1, DD-RSH-CAM leaves a force of 0.9 eV/Å, net of any in the perfect cell, on an atom, so that state might gain up to some tenths of an eV by relaxing. With self-interaction taken out, the study in r²SCAN traps an electron 1.71 eV from the conduction-band bottom, at a charge of +1. Methods can differ by half an eV or more on such a carrier, even on one structure.", "The remaining notes are on the crystal's structure and ground state.", "The crystal's relaxation began in space group P2/c with 12 atoms in the primitive cell, and ended within 0.03 Å of the higher symmetry of space group P4/nbm.", "The crystal lies 46 meV per atom above another structure of this formula, one from the Materials Project in space group I4_1/a."], "on_the_method": {"known_error": "This sort of defect wasn't checked systematically, but donors' levels deeper than 0.1 eV were 0.4 eV from measured ones on average, and anion vacancies' 0.2 eV."}}, "run_times": {"this_property": ["Our DFT code, r²SCAN DFPT permittivity and Born charges with their ground state (12 atoms, 48 k-points, further k-points of its own for the field's response): 16 s on 4 vCPUs (AMD EPYC).", "Our DFT code, RPA@r²SCAN dielectric matrix at one q-point with its ground state (12 atoms, 2 k-points, 729 empty bands, 150 eV screening cutoff): 11 s on 16 vCPUs (AMD EPYC).", "Our DFT code, DD-RSH-CAM single point (12 atoms, 36 k-points): 22 s on 16 vCPUs (AMD EPYC).", "Our DFT code, DD-RSH-CAM's screened stand-in single point with band energies (12 atoms, 36 k-points, bands at 1 k-point): 24 s on 16 vCPUs (AMD EPYC).", "Our DFT code, r²SCAN single point (12 atoms, 48 k-points): 6 s on 4 vCPUs (AMD EPYC).", "Our DFT code, HSE06 single point with band energies (12 atoms, 36 k-points, bands at 1 k-point): 20 s on 16 vCPUs (AMD EPYC).", "Our DFT code, r²SCAN single point with band energies (12 atoms, 108 k-points, bands at 4 k-points): 7 s on 4 vCPUs (AMD EPYC).", "Our DFT code, r²SCAN DFPT Γ-point phonons, permittivity and Born charges with their ground state (12 atoms, 48 k-points, further k-points of its own for the field's response): 15 s on 16 vCPUs (AMD EPYC).", "pydefect, finite-size charge corrections, 15 runs: 2 to 3 s each on 4 vCPUs (AMD EPYC), summing to 34 s.", "Its runs, timed or not, include those on the perfect crystal, and the semilocal search for the defect's structures."]}}